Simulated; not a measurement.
{"formula": "Ca3Ga3TaSi2O14", "space_group": "P321", "property": "surface energy and band edges", "of": {"face": "(0 1 -1 1)", "terminations": ["half a plane of O, with Ga at 0.14 Å beneath it as cut", "half a plane of O, with Ca at 0.15 Å beneath it as cut"]}, "method": {"name": "r²SCAN on a slab", "program": "dft"}, "notes": ["The cut leaves half of one plane on each side, and a face that ends in a whole plane can have very different values.", "The cut breaks 11.5 Ca–O (2.38 to 2.87 Å), 4.3 Ga–O (1.83 Å) and 1.4 Si–O (1.65 Å) bonds per nm², for the two new faces together.", "The slab's two sides differ, so its energy and stress are their means, and any pair of numbers is in the order of the terminations.", "The slab is bare and stoichiometric. A learned potential (PET-OMat) chose its cut.", "The values leave out spin–orbit coupling.", "The remaining notes are on the crystal's structure and ground state.", "In a wide-gap oxide of Ti, V, Nb, Ta, Mo or W, the gap in r²SCAN is typically 0 to 15% below the measured edge of absorption, by our tests."], "caution": "Some of these results are doubtful; see the notes after them.", "structure": {"cell": {"a": 8.105, "c": 4.978}, "sites": [["Ca", "3e", 0.4235, 0, 0], ["Ga", "3f", 0.7448, 0, 0.5], ["Ta", "1a", 0, 0, 0], ["Si", "2d", "1/3", "2/3", 0.5511], ["O", "2d", "1/3", "2/3", 0.2304], ["O", "6g", 0.0846, 0.2252, 0.2361], ["O", "6g", 0.1554, 0.679, 0.6903]], "relaxed_in": "r²SCAN", "starting_structure": "a measured one from the Crystallography Open Database", "slab": {"atoms": 115, "thickness_A": 20.3, "surface_cell": {"a": 8.11, "b": 9.51, "gamma": 115.2}}}, "values": {"mean_surface_energy_J_per_m2": null, "ionisation_energy_eV": null, "electron_affinity_eV": null}, "ground_state": {"method": "r²SCAN", "program": "dft", "energy_above_hull_meV_per_atom": 4, "magnetic_order": "none"}, "notes_on_the_results": {"notes": ["As cut, the slab has an electric field inside, from a polar cut or from charge that passes between its sides, and it wasn't relaxed. Another termination of this face needn't have one. Such a field tilts a slab's levels, and makes its energy depend on its thickness. So its figures are unreliable, and none is given as a value."], "on_the_method": {"known_error": "None applies, since it gives no value."}}, "run_times": {"this_property": ["The learned potential PET-OMat, first guess at the structure, which DFT may not use (23 atoms): 11 s on 4 vCPUs (AMD EPYC).", "The learned potential PET-OMat, screening and relaxations of candidate slabs, 5 runs (at most 128 atoms): from 2.2 min (1 face) to 8.9 min (13 faces) on 16 vCPUs, summing to 20 min.", "r²SCAN relaxation in a fixed cell (46 atoms, 8 k-points, cell with vacuum, 7 steps): 1.7 min on 4 vCPUs (Intel Xeon 6975P-C).", "r²SCAN single point, 3 runs: from 28 s (23 atoms, 72 k-points) to 80 s (23 atoms, 60 k-points) on 4 vCPUs, summing to 2.8 min.", "r²SCAN relaxation in a fixed cell, 4 runs (cell with vacuum): from 66 s (69 atoms, 8 k-points, 7 steps) to 17 min (115 atoms, 24 k-points, 8 steps) on 16 vCPUs (Intel Xeon), summing to 25 min.", "r²SCAN single point, 20 runs: from 49 s (69 atoms, 10 k-points, cell with vacuum) to 16 min (115 atoms, 44 k-points, cell with vacuum) on 16 vCPUs (Intel Xeon), summing to 1.9 h.", "r²SCAN single point, 4 runs: from 21 s (23 atoms, 60 k-points) to 70 s (46 atoms, 6 k-points, cell with vacuum) on 4 vCPUs (Intel Xeon), summing to 2.7 min.", "r²SCAN single point with band energies (69 atoms, 15 k-points, bands at 22 k-points, cell with vacuum): 2.1 min on 16 vCPUs (Intel Xeon).", "r²SCAN single point with band energies, 2 runs (23 atoms, 36 k-points, bands at 1 k-point): 24 s each on 4 vCPUs (Intel Xeon).", "HSE06 single point with band energies (23 atoms, 36 k-points, bands at 5 k-points): 36 s on 16 vCPUs (AMD EPYC).", "HSE06 single point, 2 runs (cell with vacuum): 87 s (46 atoms, 6 k-points) and 5.2 min (69 atoms, 10 k-points) on 16 vCPUs (Intel Xeon).", "Together these used 45 vCPU-hours.", "These runs were for 7 cuts of its faces together."]}}